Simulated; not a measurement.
{"material": "amorphous SiO₂/largely crystalline HfO₂ with an oxide layer of 75% Ga and 25% Al", "family": "dipole layers between amorphous silica and largely crystalline hafnia", "design": {"dopant": "Al", "codopant": "Ga", "share": 75}, "added_cations_1e14_per_cm2": {"Al": 1.81, "Ga": 5.44}, "method": "Learned potentials made this structure. NEP89 quenched the two films, and PET-MAD relaxed them, and then, with every mass set to 25 u, melted the middle of the stack at 5000 K, held it at 3200 K for 4.5 ps, cooled it to 1400 K in 9 ps and then to 100 K, and relaxed it. r²SCAN at 500 eV (PAW, Γ point, dipole correction) then relaxed it for up to 12 steps, towards 0.12 eV/Å. Atoms tagged 0 stayed where the potentials put them, and those tagged 2 moved as one body. The undoped stacks' and crystalline oxides' values were calculated beforehand in the DFT code, with the same PAW files. A threshold shift is the vacuum step of a blank, which is the same stack with a layer of HfO₂, less this stack's.", "check_against_measurements": "This method missed its check: for six elements, differences between mean shifts were 0.32 V off, where 0.25 was allowed and predicting no change gives 0.44. That supports a large change's direction, and not its size. The other quantities are unchecked. Measured with Al alone, in other stacks: +40 mV for each 10¹⁴/cm² (Suarez-Segovia et al., IEEE Electron Device Letters), and +0.12 V for 0.56 nm of its oxide (Zheng et al., IEEE Transactions on Electron Devices, 2022). No measured shift was compared for Ga.", "limits": "There is no silicon channel, gate metal or fixed charge, and the layer was put at the interface by hand. The potentials have no explicit long-range electrostatics. PET-MAD's energies favour large dipoles more than r²SCAN's do, so it probably exaggerates differences between layers. The slab's free faces can set its gap. The melt's height is fixed by an assumed volume for each oxide, which the added thickness mostly repeats.", "note": "This is one small glass. Its step scatters from glass to glass by 0.6 to 1.2 V, depending on the layer, so only the mean of many is a prediction. A state's shares are as the DFT code divides it among the atoms, and another division would give other shares.", "zero_of_the_shifts": "The blank only adds HfO₂ to HfO₂, which should shift nothing, yet its vacuum step lies 0.26 ± 0.05 V from that of the stack with no layer, for an unknown cause. So the zero of these shifts is unsure by about that much, and those from the blank were mostly more negative than the measured ones.", "threshold_shift_of_all_cells_V": {"mean": 0.098, "standard_error": 0.073, "cells": 128, "mean_from_the_stack_with_no_layer": 0.363}, "r2SCAN": {"vacuum_step_hafnia_less_silica_eV": -1.28, "slab_gap_eV": 4.414, "highest_filled_state_shares": {"Si": 0.0, "O": 0.93, "Hf": 0.06, "Al": 0.0, "Ga": 0.0}, "lowest_empty_state_shares": {"Si": 0.01, "O": 0.42, "Hf": 0.55, "Al": 0.0, "Ga": 0.03}, "threshold_shift_V": -0.572, "largest_force_left_eV_per_angstrom": 0.078, "dopants": {"Al": {"effective_coordination_number": 4.28, "oxygen_bond_angstrom": 1.819, "share_of_its_oxygens_on_Si": 0.0, "share_of_its_oxygens_on_Hf": 1.0}, "Ga": {"effective_coordination_number": 4.16, "oxygen_bond_angstrom": 1.872, "share_of_its_oxygens_on_Si": 0.64, "share_of_its_oxygens_on_Hf": 0.45}}, "Si_O_Si_bridges": 41, "oxygens_on_one_Si": 14, "O_O_bonds": 0}, "structure_from_the_learned_potentials": {"cell_angstrom": [10.5, 10.5, 28.0], "elements": "Si Si Si O O O O O Si O O O O O O O O O Si O Si O O O Si O O O O O Si O Si O O Si Si O Si Si Si O O O Si O O O Si O O Si O Si Si O O O O O O O O Si O O O Si Si O Si Si Hf O O Hf Hf O Hf O O O O O O Hf O Hf O Hf Hf O O Hf Hf O O O O Hf O O Hf O O O O Hf Hf Hf O Hf O O O O O Hf O O O O O Hf O Hf Hf O Hf O O O Hf O Hf O O O O O Hf O O O Al O O Ga O O Ga O O Ga O O Ga Ga O Al Ga O O O", "tags": "10100011001001011011010010101011010110001111011001101101000110010101100012212221222112122222121212221112112111221111212111212122111122222121112111111111111111111111", "positions_angstrom": [[5.111, 8.535, 13.027], [5.356, 6.507, 5.658], [5.488, 1.672, 9.025], [4.18, 5.397, 5.497], [1.628, 4.806, 5.426], [1.114, 8.47, 7.592], [4.809, 2.682, 10.126], [4.772, 4.469, 12.246], [8.049, 5.33, 5.87], [6.78, 2.412, 8.323], [9.994, 0.808, 10.287], [6.089, 2.103, 5.806], [2.906, 4.525, 7.722], [0.514, 2.578, 12.707], [0.042, 10.028, 5.794], [5.979, 0.594, 15.762], [4.347, 7.069, 12.922], [6.75, 5.894, 5.065], [3.604, 5.418, 8.876], [7.619, 9.071, 11.004], [1.043, 8.726, 6.0], [5.658, 8.161, 9.432], [2.514, 9.02, 5.441], [9.442, 9.755, 8.126], [0.223, 1.896, 9.301], [4.476, 9.098, 7.344], [4.614, 9.663, 14.095], [7.927, 3.803, 6.379], [1.576, 0.363, 11.91], [8.487, 1.21, 6.575], [9.063, 4.147, 10.594], [1.603, 2.207, 10.092], [0.017, 8.71, 8.75], [0.98, 5.948, 13.762], [3.513, 2.834, 5.785], [1.652, 1.986, 11.741], [4.764, 0.715, 14.646], [0.571, 7.324, 5.34], [4.574, 1.642, 6.158], [4.758, 7.742, 8.178], [3.907, 3.642, 11.1], [7.599, 3.64, 11.015], [5.99, 0.303, 9.707], [5.071, 9.338, 11.644], [0.358, 5.767, 5.779], [9.87, 3.249, 9.514], [0.736, 9.09, 10.143], [5.62, 6.753, 7.241], [9.351, 6.058, 8.305], [3.043, 4.784, 10.286], [8.506, 5.25, 9.447], [4.083, 9.208, 5.764], [5.203, 5.164, 9.082], [9.974, 5.574, 13.234], [9.804, 0.37, 6.998], [9.747, 7.358, 9.129], [4.896, 7.964, 5.039], [0.142, 5.61, 7.4], [4.504, 1.344, 7.762], [8.284, 9.535, 14.356], [9.431, 4.445, 14.277], [0.369, 1.413, 7.702], [4.37, 0.25, 5.34], [5.524, 5.917, 12.692], [9.456, 5.36, 5.044], [8.928, 6.845, 13.401], [3.315, 7.041, 8.345], [0.262, 10.196, 11.213], [6.151, 9.353, 10.426], [8.207, 6.273, 7.191], [3.06, 4.377, 6.098], [7.349, 2.369, 6.787], [7.72, 6.655, 15.328], [9.822, 4.975, 22.905], [6.325, 7.782, 22.96], [7.979, 9.775, 18.933], [1.076, 8.933, 22.529], [9.824, 10.225, 22.906], [8.073, 3.682, 22.534], [6.353, 8.068, 16.023], [1.074, 7.463, 21.138], [1.072, 4.939, 20.947], [2.823, 4.975, 22.9], [1.028, 5.94, 16.958], [2.738, 0.252, 19.392], [2.824, 1.099, 21.43], [1.162, 0.554, 17.188], [8.076, 8.932, 22.533], [6.321, 2.532, 22.961], [6.323, 1.096, 21.436], [1.073, 3.683, 22.528], [8.071, 2.211, 21.147], [6.061, 3.686, 18.664], [2.825, 6.349, 21.43], [7.824, 4.815, 18.63], [4.582, 10.188, 20.948], [4.387, 1.496, 17.793], [2.825, 7.785, 22.956], [4.579, 4.939, 20.949], [4.574, 3.683, 22.531], [2.966, 3.888, 18.117], [2.825, 6.11, 19.388], [0.895, 9.965, 18.89], [8.074, 7.462, 21.144], [9.837, 5.981, 18.972], [9.171, 7.491, 16.297], [8.073, 4.936, 20.95], [2.188, 5.931, 15.323], [1.213, 4.912, 18.76], [3.134, 2.68, 16.535], [4.576, 7.463, 21.142], [9.822, 1.097, 21.433], [3.135, 7.689, 15.436], [9.66, 8.65, 18.834], [3.04, 2.706, 12.077], [6.376, 6.092, 19.327], [8.073, 10.187, 20.951], [4.655, 10.293, 18.831], [6.323, 4.973, 22.907], [9.819, 0.783, 19.169], [7.558, 5.434, 16.814], [4.486, 6.139, 17.071], [1.072, 10.188, 20.946], [6.38, 2.079, 17.44], [9.827, 7.784, 22.956], [2.233, 9.558, 16.056], [4.578, 8.933, 22.531], [1.072, 2.212, 21.139], [10.034, 1.924, 17.294], [5.184, 3.151, 16.142], [6.45, 0.944, 19.248], [0.249, 3.247, 18.538], [6.325, 6.346, 21.434], [4.574, 2.213, 21.141], [9.823, 6.348, 21.432], [6.324, 10.223, 22.909], [2.825, 10.225, 22.899], [8.261, 2.94, 17.595], [2.822, 2.535, 22.954], [4.004, 9.209, 17.268], [4.581, 5.169, 18.753], [1.077, 2.981, 15.988], [9.824, 2.534, 22.958], [8.096, 0.222, 17.142], [4.65, 7.756, 16.527], [1.269, 8.478, 17.54], [9.648, 1.468, 15.106], [9.929, 10.344, 14.256], [5.092, 1.977, 13.714], [6.251, 8.94, 18.758], [0.029, 2.958, 14.427], [6.574, 7.93, 13.426], [6.518, 6.223, 11.477], [8.218, 8.52, 12.65], [9.824, 9.676, 12.425], [3.294, 0.873, 15.388], [7.226, 9.732, 15.817], [6.62, 4.98, 10.16], [9.921, 4.989, 11.686], [10.278, 7.344, 17.653], [5.033, 3.733, 14.369], [6.081, 5.322, 14.14], [0.918, 9.485, 14.693], [3.263, 4.246, 15.009]]}, "structure_after_r2SCAN": {"cell_angstrom": [10.5, 10.5, 28.0], "elements": "Si Si Si O O O O O Si O O O O O O O O O Si O Si O O O Si O O O O O Si O Si O O Si Si O Si Si Si O O O Si O O O Si O O Si O Si Si O O O O O O O O Si O O O Si Si O Si Si Hf O O Hf Hf O Hf O O O O O O Hf O Hf O Hf Hf O O Hf Hf O O O O Hf O O Hf O O O O Hf Hf Hf O Hf O O O O O Hf O O O O O Hf O Hf Hf O Hf O O O Hf O Hf O O O O O Hf O O O Al O O Ga O O Ga O O Ga O O Ga Ga O Al Ga O O O", "tags": "10100011001001011011010010101011010110001111011001101101000110010101100012212221222112122222121212221112112111221111212111212122111122222121112111111111111111111111", "positions_angstrom": [[5.032, 8.448, 12.922], [5.356, 6.507, 5.658], [5.489, 1.664, 9.018], [4.18, 5.397, 5.497], [1.628, 4.806, 5.426], [1.114, 8.47, 7.592], [4.787, 2.653, 10.117], [4.782, 4.4, 12.216], [8.049, 5.33, 5.87], [6.78, 2.412, 8.323], [9.999, 0.814, 10.276], [6.089, 2.103, 5.806], [2.906, 4.525, 7.722], [0.432, 2.577, 12.605], [0.042, 10.028, 5.794], [5.867, 0.48, 15.637], [4.285, 6.982, 12.792], [6.75, 5.894, 5.065], [3.612, 5.415, 8.866], [7.605, 9.058, 10.962], [1.043, 8.726, 6.0], [5.674, 8.14, 9.413], [2.514, 9.02, 5.441], [9.442, 9.755, 8.126], [0.235, 1.887, 9.286], [4.476, 9.098, 7.344], [4.513, 9.551, 13.998], [7.927, 3.803, 6.379], [1.556, 0.362, 11.91], [8.487, 1.21, 6.575], [9.065, 4.117, 10.557], [1.628, 2.171, 10.054], [0.017, 8.71, 8.75], [0.931, 5.895, 13.716], [3.513, 2.834, 5.785], [1.619, 1.981, 11.707], [4.66, 0.612, 14.516], [0.571, 7.324, 5.34], [4.574, 1.642, 6.158], [4.758, 7.742, 8.178], [3.877, 3.62, 11.073], [7.614, 3.575, 10.97], [5.993, 0.295, 9.681], [5.033, 9.31, 11.576], [0.358, 5.767, 5.779], [9.901, 3.248, 9.481], [0.753, 9.1, 10.126], [5.62, 6.753, 7.241], [9.351, 6.058, 8.305], [3.047, 4.796, 10.28], [8.506, 5.222, 9.419], [4.083, 9.208, 5.764], [5.204, 5.106, 9.026], [9.935, 5.546, 13.173], [9.804, 0.37, 6.998], [9.742, 7.359, 9.129], [4.896, 7.964, 5.039], [0.142, 5.61, 7.4], [4.504, 1.344, 7.762], [8.162, 9.477, 14.241], [9.346, 4.42, 14.196], [0.369, 1.413, 7.702], [4.37, 0.25, 5.34], [5.525, 5.882, 12.63], [9.456, 5.36, 5.044], [8.88, 6.804, 13.314], [3.315, 7.041, 8.345], [0.251, 10.189, 11.199], [6.142, 9.346, 10.39], [8.207, 6.273, 7.191], [3.06, 4.377, 6.098], [7.349, 2.369, 6.787], [7.641, 6.54, 15.215], [9.69, 4.778, 22.766], [6.193, 7.585, 22.821], [7.859, 9.626, 18.789], [0.944, 8.736, 22.39], [9.692, 10.028, 22.767], [7.941, 3.486, 22.395], [6.238, 7.936, 15.888], [0.942, 7.266, 21.0], [0.94, 4.742, 20.808], [2.691, 4.778, 22.762], [0.922, 5.827, 16.85], [2.611, 0.104, 19.243], [2.692, 0.902, 21.292], [1.026, 0.417, 17.055], [7.944, 8.735, 22.395], [6.189, 2.336, 22.822], [6.191, 0.899, 21.297], [0.941, 3.486, 22.39], [7.939, 2.015, 21.008], [5.934, 3.558, 18.503], [2.693, 6.152, 21.292], [7.711, 4.673, 18.498], [4.45, 9.992, 20.809], [4.274, 1.383, 17.65], [2.693, 7.588, 22.817], [4.447, 4.742, 20.81], [4.442, 3.486, 22.392], [2.858, 3.764, 17.963], [2.703, 5.959, 19.253], [0.766, 9.822, 18.75], [7.942, 7.265, 21.006], [9.718, 5.831, 18.842], [9.08, 7.398, 16.172], [7.941, 4.739, 20.812], [2.148, 5.822, 15.263], [1.099, 4.764, 18.627], [3.053, 2.586, 16.371], [4.444, 7.266, 21.004], [9.69, 0.9, 21.294], [3.03, 7.6, 15.293], [9.543, 8.501, 18.702], [2.986, 2.725, 12.063], [6.242, 5.946, 19.185], [7.941, 9.99, 20.812], [4.526, 10.174, 18.684], [6.191, 4.776, 22.769], [9.679, 0.629, 19.039], [7.468, 5.32, 16.695], [4.306, 6.022, 16.917], [0.94, 9.991, 20.808], [6.271, 1.953, 17.308], [9.695, 7.588, 22.818], [2.121, 9.46, 15.926], [4.445, 8.736, 22.392], [0.94, 2.015, 21.0], [9.919, 1.788, 17.181], [5.107, 3.038, 15.986], [6.331, 0.793, 19.108], [0.166, 3.086, 18.41], [6.193, 6.15, 21.296], [4.442, 2.017, 21.002], [9.691, 6.151, 21.293], [6.192, 10.026, 22.77], [2.693, 10.029, 22.76], [8.153, 2.812, 17.492], [2.69, 2.338, 22.816], [3.898, 9.105, 17.113], [4.46, 5.04, 18.612], [1.01, 2.902, 15.853], [9.692, 2.338, 22.819], [7.993, 0.092, 17.002], [4.536, 7.644, 16.393], [1.175, 8.347, 17.414], [9.557, 1.409, 15.003], [9.815, 10.277, 14.182], [5.014, 1.86, 13.578], [6.13, 8.812, 18.575], [-0.07, 2.915, 14.331], [6.492, 7.814, 13.304], [6.507, 6.142, 11.398], [8.164, 8.454, 12.585], [9.779, 9.64, 12.36], [3.182, 0.776, 15.24], [7.093, 9.603, 15.702], [6.618, 4.892, 10.102], [9.922, 4.978, 11.627], [10.183, 7.211, 17.524], [4.964, 3.636, 14.215], [6.049, 5.26, 14.076], [0.781, 9.371, 14.598], [3.202, 4.15, 14.857]]}, "run_times": ["melt and quench of 2 cells with the learned potential PET-MAD, 64 runs (164 atoms): 2,758 to 4,999 s each on 4 vCPUs (AMD EPYC, Intel Xeon).", "r²SCAN relaxation, 128 runs (164 atoms): 114 to 558 s each on 16 vCPUs (AMD EPYC, Intel Xeon).", "HSE06 single point, 4 runs (164 atoms): 427 to 525 s each on 16 vCPUs (AMD EPYC)."]}